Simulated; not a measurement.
{"formula": "TiS2", "space_group": "P6_3mc", "property": "Raman spectrum", "method": {"name": "harmonic modes at Γ, from force constants by displacements in r²SCAN+rVV10, and Born charges and Raman tensors by perturbation theory in r²SCAN, with Placzek's formula for a powder's areas at 532 nm and 300 K, off resonance", "program": "The DFT code, with our own scripts for the modes, their symmetries and their areas", "known_error": "In our tests on 40 insulators, half of 110 measured Raman lines were met within 1.4%, and nine in ten within 7%."}, "notes": ["Strongest means of largest area. Widths aren't calculated, and a narrow line may stand taller.", "Only a few kinds of bond are examined in naming a mode's motion, so it may also stretch others.", "Polar modes are given at their transverse frequencies, with only the Raman area that is scattered within about 15 cm⁻¹ of those. Their longitudinal and oblique waves scatter at other frequencies, and are left out of the lines, the total and the shares.", "Stability away from Γ wasn't calculated."], "caution": "Some of these results are doubtful; see the notes after them.", "structure": {"cell": {"a": 3.411, "c": 11.697}, "sites": [["Ti", "2b", "1/3", "2/3", 0], ["S", "2a", 0, 0, 0.1205], ["S", "2b", "1/3", "2/3", 0.3801]], "relaxed_in": "r²SCAN+rVV10", "starting_structure": "a calculated one from the Open Quantum Materials Database"}, "values": {"lines_allowed_by_symmetry": 7, "strongest_line_cm-1": null, "strongest_line_percent_of_area": null, "strongest_line_efficiency_1e-9_per_cm_per_sr": null, "total_efficiency_1e-9_per_cm_per_sr": null, "lines": [{"frequency_cm-1": 28, "symmetry": "E2", "area_percent_of_strongest": null, "kinetic_energy_and_motion": "S 52%, Ti 48%"}, {"frequency_cm-1": 118, "symmetry": "E1", "area_percent_of_strongest": null, "kinetic_energy_and_motion": "Ti 57%, S 43%; stretches Ti–S"}, {"frequency_cm-1": 119, "symmetry": "E2", "area_percent_of_strongest": null, "kinetic_energy_and_motion": "Ti 51%, S 49%; stretches Ti–S"}, {"frequency_cm-1": 247, "symmetry": "E2", "area_percent_of_strongest": null, "kinetic_energy_and_motion": "S 100%"}, {"frequency_cm-1": 249, "symmetry": "E1", "area_percent_of_strongest": null, "kinetic_energy_and_motion": "S 100%"}, {"frequency_cm-1": 342, "symmetry": "A1", "area_percent_of_strongest": null, "kinetic_energy_and_motion": "S 100%"}, {"frequency_cm-1": 379, "symmetry": "A1", "area_percent_of_strongest": null, "kinetic_energy_and_motion": "Ti 57%, S 43%; stretches Ti–S"}], "optical_modes_by_where_symmetry_allows_them": {"Raman": "3E2", "Raman and infrared": "2A1 + 2E1", "neither Raman nor infrared": "3B1"}, "mean_electronic_permittivity": 15.37}, "measured": ["Measured on TiS2 (P-3m1): electronic permittivity 13.7 (in the basal plane, infrared reflectivity)."], "ground_state": {"method": "r²SCAN+rVV10", "program": "dft", "energy_above_hull_meV_per_atom": 6, "magnetic_order": "none"}, "notes_on_the_results": {"notes": ["In r²SCAN+rVV10 the crystal has almost no gap, so any laser would be in resonance.", "In r²SCAN+rVV10 the least direct gap is only 0.59 eV, under our limit of 0.7 eV, below which a response of third order depends strongly on the gap, and may not be converged. So the lines' areas are unsettled, and nothing that rests on them counts as a value.", "Its lines under 50 cm⁻¹ aren't counted among the strongest, in the shares or in the efficiencies. They lie close to the laser's own line, and their areas go nearly as the inverse square of an unsure frequency. As calculated, and in percent of the strongest line above 50 cm⁻¹, the area is 2 at 28 cm⁻¹.", "By the unsettled areas, the line of largest area above 50 cm⁻¹, at 342 cm⁻¹ and of symmetry A1, has an efficiency of 24438 × 10⁻⁹ per cm and steradian, and 74% of the area of all the transverse lines above 50 cm⁻¹. Together, they have 33042 × 10⁻⁹ per cm and steradian.", "In the vibration at 342 cm⁻¹, with the largest move of an atom taken as 0.1 Å, the first-order changes of length include +0.05 to +0.06 Å for Ti–S (2.42 Å long).", "For the three strongest lines above 50 cm⁻¹ by the unsettled areas, the sites with at least 15% of the kinetic energy are: S1 (53%) and S2 (47%) in the A1 line at 342 cm⁻¹; S2 (51%) and S1 (49%) in the E2 line at 247 cm⁻¹; Ti (57%), S1 (22%) and S2 (20%) in the E1 line at 118 cm⁻¹. An element's sites are numbered in the structure's order.", "With a least direct gap of only 0.59 eV in r²SCAN+rVV10, the Raman strengths are rough, and in our test a gap of 1.2 eV gave ZnO the wrong strongest line. They grow fast as a gap narrows, so any error in the gap shows in them, and a laser of 2.33 eV that is near the real gap, or above it, gives other strengths, by resonance.", "The remaining notes are on the crystal's structure and ground state.", "The crystal lies 6 meV per atom above another structure of this formula, one from the Materials Project in space group P-3m1.", "In r²SCAN+rVV10, a gap as narrow as this crystal's is often half the real one, or less."]}, "run_times": {"this_property": ["r²SCAN+rVV10 finite-difference Γ-point phonons with their ground state (6 atoms, 484 k-points): 38 s on 16 vCPUs (Intel Xeon).", "r²SCAN DFPT permittivity and Born charges with their ground state (6 atoms, 484 k-points, 1,296-point k-mesh for the density and further k-points of its own for the field's response): 38 s on 16 vCPUs (Intel Xeon).", "r²SCAN DFPT Raman tensors and χ⁽²⁾ with their ground state (6 atoms, 98 k-points, 900-point k-mesh for the density and further k-points of its own for the field's response): 4.6 min on 16 vCPUs (Intel Xeon).", "Together these used 94 vCPU-minutes."]}}